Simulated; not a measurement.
{"formula": "K2Bi2O5", "space_group": "P1", "property": "effective masses", "method": {"name": "r²SCAN without spin–orbit coupling or phonons, as the bare bands' conductivity masses, averaged over each edge's carriers at 300 K", "program": "The DFT code and BoltzTraP2 26.3.1", "known_error": "We have no test on bands as narrow as its holes', whose masses depend strongly on the functional, and whose real carriers often hop as small polarons, while in our tests the electrons' masses of 12 semiconductors were 8% off HSE06's."}, "notes": ["A carrier's mass is the harmonic mean over directions.", "The distance to the next band is the least at one k-point, among the states within 0.1 eV of the edge.", "Coordinates of k are in the reciprocal axes of the conventional cell.", "The remaining notes are on the crystal's structure and ground state.", "The gap in r²SCAN is typically 20 to 30% too narrow, by our tests."], "caution": "The crystal's structure or ground state is in some doubt; see the notes after the results.", "structure": {"cell": {"a": 5.834, "b": 6.146, "c": 6.22, "alpha": 66.17, "beta": 67.45, "gamma": 62.66}, "sites": [["K", "1a", 0, 0, 0], ["K", "1a", 0.267, 0.2499, 0.2315], ["Bi", "1a", 0.4132, 0.5368, 0.5865], ["Bi", "1a", 0.749, 0.7787, 0.704], ["O", "1a", 0.0378, 0.46, 0.8471], ["O", "1a", 0.0827, 0.8906, 0.4976], ["O", "1a", 0.4567, 0.5979, 0.8764], ["O", "1a", 0.548, 0.0701, 0.8497], ["O", "1a", 0.6808, 0.7893, 0.4015]], "relaxed_in": "r²SCAN", "starting_structure": "a calculated one from the Open Quantum Materials Database"}, "values": {"electron_mass_mₑ": 2.0, "electron_masses_by_direction_mₑ": {"at 16° from the normal to the bc plane": 1.2, "at 17° from b": 2.0, "at 12° from the normal to the ab plane": 4.4}, "electron_density_of_states_mass_mₑ": 2.1, "effective_density_of_conduction_states_at_300_K_per_cm3": 7.5e+19, "conduction_bottom_at": "Γ", "distance_to_the_next_conduction_band_eV": 1.94, "hole_mass_mₑ": 8.8, "hole_masses_by_direction_mₑ": {"at 17° from the normal to the ac plane": 5.7, "at 19° from [11−1]": 8.7, "at 5° from c": 20}, "hole_density_of_states_mass_mₑ": 11, "effective_density_of_valence_states_at_300_K_per_cm3": 9.5e+20, "valence_top_at": "near k = (0.38, 0.64, 0.05)", "distance_to_the_next_valence_band_eV": 0.41}, "ground_state": {"method": "r²SCAN", "program": "dft", "energy_above_hull_meV_per_atom": 44, "magnetic_order": "none"}, "notes_on_the_results": {"notes": ["The remaining notes are on the crystal's structure and ground state.", "Learned potentials relaxed some other structures of this formula and put them higher, and DFT didn't calculate them, so one may still be lower."]}, "run_times": {"this_property": ["r²SCAN single point with band energies, 5 runs (9 atoms, 60 k-points): from 10 s (bands at 148 k-points) to 40 s (bands at 290 k-points) on 16 vCPUs (Intel Xeon), summing to 99 s.", "r²SCAN single point with band energies (9 atoms, 60 k-points, bands at 1 k-point): 9 s on 4 vCPUs (Intel Xeon).", "BoltzTraP2, band interpolation and Boltzmann transport (9 atoms, 2 bands, 604 irreducible k-points): 7 s on 4 vCPUs (AMD EPYC).", "Together these used 27 vCPU-minutes."]}}